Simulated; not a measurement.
{"formula": "GeSi7", "space_group": "P-43m", "property": "point defect", "of": {"defect": "interstitial H"}, "method": {"name": "HSE06 supercell at one k-point, with the atoms held where r²SCAN left them after a search in PBEsol, and corrected for its size", "program": "VASP 6.6.1, with our DFT code for the band gap and the permittivities, and pydefect 0.10.1 for the correction", "known_error": "Hydrogen's levels were 0.09 eV from measured ones on average in eight semiconductors."}, "notes": ["Only its likeliest places were calculated, so a lower one may have been missed. Only the nearest neighbours are listed, so longer bonds may be left out."], "structure": {"cell": {"a": 5.469}, "sites": [["Ge", "1a", 0, 0, 0], ["Si", "3c", 0, 0.5, 0.5], ["Si", "4e", 0.2525, 0.2525, 0.2525]], "relaxed_in": "r²SCAN", "starting_structure": "a calculated one from the Materials Project"}, "values": {"host_band_gap_eV": 0.97, "stable_charges": [1, -1], "further_charges_may_be_stable": true, "transition_levels": [{"charges": "+1/-1", "above_valence_band_eV": 0.68, "below_conduction_band_eV": 0.29}]}, "ground_state": {"method": "r²SCAN", "program": "our DFT code", "energy_above_hull_meV_per_atom": 4, "magnetic_order": "none"}, "notes_on_the_results": {"notes": ["Charges from +1 to −1 were calculated, in a supercell of 48 atoms whose images lie 9.5 Å apart. There, at one mean-value k-point, away from Γ, VASP relaxed 13 defect structures with PBEsol, and then, with r²SCAN, the best at each charge that the defect held. A relaxation stops, often at its first step in the second functional, once it is predicted to gain under 4 meV more in the first or 8 meV in the second, and that gain is counted. One that runs out of steps may have up to 50 meV left. The size correction (after Kumagai and Oba) uses a static permittivity of 12.0.", "VASP then ran HSE06 on three of the defect's structures and on the perfect cell, with the atoms held. Those are the states that were stable in r²SCAN or might become so, and the hybrid hasn't tested any other charge. The valence-band top is the perfect cell's highest level, moved by r²SCAN's step from its k-point to the true top, and the gap of 1.0 eV is HSE06's by our DFT code.", "As the Fermi level rises through the gap, the defect's charge goes from +1 to −1. (+1/−1) lies 0.68 eV above the valence-band top and 0.29 eV below the conduction-band bottom. It takes more than one electron at once, but there the charge 0 lies 0.07 eV higher, so near that a negative U isn't shown.", "Counting from the valence-band top, the study from r²SCAN's energies, in the same gap, has (+1/−1) at 0.67 eV.", "At a charge of +1, it has 2 Si at 1.58 Å. At a charge of −1, it has 1 Si at 1.69 Å.", "The remaining notes are on the crystal's structure and ground state.", "At its size, the gap in r²SCAN is typically 20 to 40% too narrow, by our tests, and can be under half the real one."]}, "run_times": {"this_property": ["Our DFT code, r²SCAN single point (8 atoms, 54 k-points): 7 s on 4 vCPUs (Intel Xeon Platinum 8259CL).", "Our DFT code, HSE06 single point with band energies (8 atoms, 5×5×5 k-mesh, bands at 1 k-point): 12 s on 16 vCPUs (AMD EPYC).", "Our DFT code, r²SCAN single point with band energies (8 atoms, 108 k-points, bands at 4 k-points): 5 s on 4 vCPUs (AMD EPYC).", "Our DFT code, r²SCAN DFPT Γ-point phonons, permittivity and Born charges with their ground state (8 atoms, 256 k-points, further k-points of its own for the field's response): 77 s on 4 vCPUs (Intel Xeon 6975P-C).", "pydefect, finite-size charge corrections, 15 runs: 2 to 4 s each on 4 vCPUs (AMD EPYC), summing to 47 s.", "Its runs, timed or not, include those on the perfect crystal, and the semilocal search for the defect's structures."]}}